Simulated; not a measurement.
{"formula": "BaAg2SiSe3S", "space_group": "Cm", "property": "band gap under pressure", "method": {"name": "r²SCAN+rVV10, from cells of slightly less and more volume with the shape and atoms relaxed, at 0 K", "program": "dft", "known_error": "In our tests of r²SCAN on nine mostly stiff crystals without moments, the gap's dE/d ln V was on average 1.0 eV from the measured one and its dE/dP 7 meV per GPa, though a soft crystal's error per GPa can be many times that."}, "notes": ["The remaining notes are on the crystal's structure and ground state.", "r²SCAN+rVV10 puts Cu's and Ag's filled d levels too high, so such a compound's gap is typically 0.6 to 1.1 eV too narrow, and can close."], "caution": "Some of these results are doubtful; see the notes after them.", "structure": {"cell": {"a": 8.171, "b": 9.932, "c": 6.347, "beta": 129.27}, "sites": [["Ag", "4b", 0, 0.2435, 0], ["Ba", "2a", 0.4861, 0, 0.4889], ["Si", "2a", -0.0059, 0, 0.513], ["Se", "2a", 0.6525, 0, 0.1233], ["Se", "4b", 0.1473, 0.1893, 0.5059], ["S", "2a", 0.0221, 0, 0.8692]], "relaxed_in": "r²SCAN+rVV10", "starting_structure": "a calculated one from the Open Quantum Materials Database"}, "values": {"gap_slope_with_pressure_meV_per_GPa": -17.0, "gap_slope_with_log_volume_eV": 0.79, "least_direct_gap_slope_with_log_volume_eV": 3.13, "hydrostatic_bulk_modulus_GPa": 46.7}, "ground_state": {"method": "r²SCAN+rVV10", "program": "dft", "energy_above_hull_meV_per_atom": 11, "band_gap_eV": 0.85, "magnetic_order": "none"}, "notes_on_the_results": {"notes": ["With 2% less and more volume (steps of 0.02 in ln V), and the shape and atoms relaxed, the pressure changes by +0.97 and −0.89 GPa, which is a bulk modulus of 46.7 GPa. Each 1% of volume changes a by 0.71%, b by 0.13% and c by 0.37%, and the angles too.", "The r²SCAN+rVV10 gap changes by −16 meV when squeezed and by +16 meV when stretched, so dE/d ln V is 0.79 eV and dE/dP is −17.0 meV per GPa.", "The least direct gap changes by −60 meV when squeezed and by +65 meV when stretched, so its dE/d ln V is 3.13 eV and its dE/dP is −67.1 meV per GPa.", "Its elastic constants didn't settle whether the structure is mechanically stable, and these results are for it with its symmetry kept.", "A slope of under 1 eV in the volume is within the method's error, so even its sign is unsure."]}, "run_times": {"this_property": ["r²SCAN+rVV10 relaxation in a fixed cell, 7 runs (8 atoms, 192 k-points): from 15 s (3 steps) to 40 s (5 steps) on 16 vCPUs (AMD EPYC), summing to 3.0 min.", "r²SCAN+rVV10 single point with band energies, 3 runs (8 atoms, 5×5×5 k-mesh, bands at 60 k-points): 9 to 11 s each on 16 vCPUs (AMD EPYC), summing to 29 s.", "Together these used 56 vCPU-minutes."]}}